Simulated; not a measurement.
{"formula": "Ag4AsSe3", "space_group": "Cc", "property": "Bader charges", "method": {"name": "r²SCAN, with Bader's analysis of the density", "program": "our DFT code", "known_error": "In our tests on over 100 crystals, our DFT code's and VASP's mean charges of an element differed by 0.01 e in the median, and by about 0.3 e at most, in perchlorates, where our DFT code's match a calculation with all the electrons."}, "notes": ["Sites are numbered by element in the order of the structure's list, and are given only where an element's atoms differ by 0.05 e or more.", "A Bader charge is not an oxidation state: in a salt it's usually smaller, and in an alloy it also counts how the atoms share the space.", "Our own script averages the atoms' charges, and gives any maximum of the density on a bond between two like atoms of a non-metal or metalloid to those atoms.", "Electrons between the atoms, as in an electride, count as an atom's unless the density has a maximum there.", "The remaining notes are on the crystal's structure and ground state.", "r²SCAN puts Cu's and Ag's filled d levels too high, so such a compound's gap is typically 0.6 to 1.1 eV too narrow, and can close."], "caution": "The crystal's structure or ground state is in some doubt; see the notes after the results.", "structure": {"cell": {"a": 13.379, "b": 6.366, "c": 8.858, "beta": 90.25}, "sites": [["Ag", "4a", 0, 0.1297, 0], ["Ag", "4a", 0.1058, 0.1299, 0.2764], ["Ag", "4a", 0.1257, 0.3259, 0.7228], ["Ag", "4a", 0.2747, 0.3151, 0.1234], ["As", "4a", 0.4013, 0.1652, 0.7208], ["Se", "4a", 0.0201, 0.4579, 0.4055], ["Se", "4a", 0.1889, 0.0398, 0.5398], ["Se", "4a", 0.3394, 0.4693, 0.8539]], "relaxed_in": "r²SCAN", "starting_structure": "a calculated one from the Alexandria database"}, "values": {"mean_charges_e": {"Ag": 0.28, "As": 0.33, "Se": -0.49}, "charges_of_unlike_sites_e": {"Ag1": 0.26, "Ag2": 0.27, "Ag3": 0.3, "Ag4": 0.31, "Se1": -0.45, "Se2": -0.51, "Se3": -0.5}, "mean_basin_volumes_Å3": {"Ag": 21.1, "As": 23.6, "Se": 26.9}}, "ground_state": {"method": "r²SCAN", "program": "our DFT code", "energy_above_hull_meV_per_atom": 90, "magnetic_order": "none"}, "notes_on_the_results": {"notes": ["The remaining notes are on the crystal's structure and ground state.", "The crystal's relaxation moved far from the starting structure."]}, "run_times": {"this_property": ["Our DFT code, r²SCAN single point with Bader charges (16 atoms, 240 k-points): 35 s on 16 vCPUs (AMD EPYC)."]}}